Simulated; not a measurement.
{"formula": "Bi3Te4", "space_group": "Cmmm", "property": "electric field gradients and quadrupole couplings", "method": {"name": "r²SCAN+rVV10", "program": "dft", "known_error": "In our tests on 74 crystals, 83 quadrupole couplings of various elements lay typically 10% from the measured ones, and within 25% four times in five, though small ones can be far off."}, "notes": ["Spin–orbit coupling is left out, which can move the gradients at and beside Bi and Te. In our tests it moved some heavy elements' by next to nothing, and Bi's in Bi₂Se₃ by over half."], "caution": "Some of these results are doubtful; see the notes after them.", "structure": {"cell": {"a": 9.014, "b": 12.466, "c": 4.445}, "sites": [["Bi", "2a", 0, 0, 0], ["Bi", "4f", 0.25, 0.25, 0.5], ["Te", "4h", 0.2494, 0, 0.5], ["Te", "4i", 0, 0.2547, 0]], "relaxed_in": "r²SCAN+rVV10", "starting_structure": "a calculated one from the Alexandria database"}, "values": {"sites": null}, "ground_state": {"method": "r²SCAN+rVV10", "program": "dft", "energy_above_hull_meV_per_atom": 75, "magnetic_order": "none"}, "notes_on_the_results": {"notes": ["The gradients are for atoms at rest. Vzz is the tensor's principal value of largest size, in 10²¹ V/m², and η its asymmetry. C_Q is the size of eQVzz/h, for ²⁰⁹Bi, which has spin 9/2 and Q = −422 mb (arXiv:2503.19488). A site's number counts its element's sites in the structure's order. None is given as a value, since a gradient at Bi didn't settle.", "At Bi1, Vzz = +8.77 along b (towards a neighbouring Te) and η = 0.18, so ²⁰⁹Bi has C_Q = 89.5 MHz and its highest NQR line at 14.9 MHz.", "The gradient at Bi2 didn't settle, since its Vzz of about +8.03 changes by 3.27 on a coarser mesh of k-points.", "By Löwdin's projections, Bi1's p orbital along the axis of Vzz holds 0.84 electrons, and the two across it 0.87 each on average. These counts move charge from anions to cations, so they compare only between sites with like neighbours, and to about 0.03 electron. In our tests an imbalance of under 0.2 electron followed the gradient poorly.", "Vzz at other sites: Te1 +21.3, Te2 −20.3.", "At another element's site that isn't called unsure, a coarser mesh of k-points may change the gradient by up to a quarter, or by 0.04 × 10²¹ V/m² where it is small."]}, "run_times": {"this_property": ["r²SCAN+rVV10 single point with electric field gradients, 2 runs (7 atoms, 800 eV cutoff): 50 s (1,620 k-points) and 50 s (686 k-points) on 16 vCPUs (AMD EPYC).", "r²SCAN+rVV10 single point (7 atoms, 336 k-points): 36 s on 4 vCPUs (AMD EPYC).", "Together these used 29 vCPU-minutes."]}}